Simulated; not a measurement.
{"formula": "YRuZn", "space_group": "Pnma", "property": "relaxed structure and formation energy", "method": {"name": "r²SCAN", "program": "dft", "known_error": "On alloys and other crystals with few anions or none in our tests, it missed measured formation enthalpies by 0.05 eV per atom and volumes by 1.5% on average. Its competing phases and elements may have used any of our builds. Put on one zero, their energies agreed within 0.13 meV per atom in nine of ten, but about one magnetic run in fifty ended in another state."}, "notes": ["A learned potential took the relaxation's first steps, and DFT finished it. No distortion of lower symmetry was looked for, except any that an order of spins or orbitals brings, so the crystal may be unstable against one.", "The hull is built from a list of measured and predicted phases of these elements, in the same method. Most of those were relaxed by a learned potential and then loosely by DFT, which in a few left the potential's cell as it was.", "In our tests the cohesive energies of 22 transition metals missed by 0.4 eV per atom on average, and a compound carries its elements' errors in proportion.", "The states at the Fermi level are averaged over about 0.1 eV.", "The formation energy is relative to hcp Y (ferromagnetic in r²SCAN, unlike the real metal; the moments lower that metal by about 40 meV per Y atom), hcp Ru and hcp Zn.", "Our list of phases has no other structure of this formula, so none was compared."], "structure": {"cell": {"a": 6.944, "b": 4.069, "c": 7.886}, "sites": [["Y", "4c", 0.0226, 0.25, 0.1834], ["Ru", "4c", 0.274, 0.25, 0.8775], ["Zn", "4c", 0.1511, 0.25, 0.5656]], "relaxed_in": "r²SCAN", "before_relaxation": {"source": "a calculated one from the Alexandria database", "space_group": "Pnma", "cell": {"a": 6.963, "b": 4.147, "c": 7.916}, "sites": [["Y", "4c", 0.0217, 0.25, 0.1844], ["Ru", "4c", 0.2742, 0.25, 0.88], ["Zn", "4c", 0.1542, 0.25, 0.5667]]}}, "values": {"formation_energy_eV_per_atom": -0.317, "energy_above_hull_meV_per_atom": 67, "cohesive_energy_eV_per_atom": 4.28, "band_gap_eV": 0.0, "states_at_fermi_level_per_eV_per_atom": 0.55, "unenhanced_sommerfeld_coefficient_mJ_per_K2_per_mol_of_atoms": 1.29, "density_g_per_cm3": 7.61, "volume_Å3_per_atom": 18.57, "magnetic_order": "none", "dimensions_of_bonding": 3, "is_polar": false, "nearest_neighbours_Å": {"Ru–Zn": 2.57, "Y–Ru": 2.91}, "neighbours": {"Y": "5 Ru (2 at 2.91, 2 at 2.93 and 1 at 2.98 Å), 6 Zn at 3.08 to 3.24 Å and 4 Y (2 at 3.55 and 2 at 3.63 Å)", "Ru": "4 Zn (2 at 2.57, 1 at 2.60 and 1 at 2.66 Å) and 5 Y (2 at 2.91, 2 at 2.93 and 1 at 2.98 Å)", "Zn": "4 Ru (2 at 2.57, 1 at 2.60 and 1 at 2.66 Å), 6 Y at 3.08 to 3.24 Å and 2 Zn at 3.10 Å"}, "lowest_mixture_of_other_formulas": [{"formula": "Y3Ru4Zn2", "space_group": "P-1", "share_of_atoms": 0.571, "formation_energy_eV_per_atom": -0.362, "structure_is_by_analogy": true}, {"formula": "Y2RuZn4", "space_group": "P4/nmm", "share_of_atoms": 0.333, "formation_energy_eV_per_atom": -0.427, "structure_is_by_analogy": true}, {"formula": "Y3Ru2Zn", "space_group": "P4/mmm", "share_of_atoms": 0.095, "formation_energy_eV_per_atom": -0.371, "structure_is_from": "OQMD"}], "energy_above_that_mixture_meV_per_atom": 67}, "notes_on_the_results": {"notes": ["No lower state came from starting with parallel or opposed spins."]}, "run_times": {"relaxation_and_ground_state": ["The learned potential PET-MAD, first guess at the structure, which DFT may not use (12 atoms): 11 s on 4 vCPUs (AMD EPYC).", "r²SCAN single point, 8 runs (12 atoms): from 17 s (160 k-points, light settings) to 60 s (160 k-points, spin-polarised, light settings) on 4 vCPUs (Intel Xeon), summing to 5.0 min.", "r²SCAN single point, 4 runs: from 13 s (12 atoms, 400 k-points) to 44 s (24 atoms, 96 k-points, spin-polarised, light settings) on 16 vCPUs (Intel Xeon), summing to 1.7 min.", "r²SCAN relaxation (12 atoms, 168 k-points, 7 steps): 16 s on 16 vCPUs (Intel Xeon).", "r²SCAN single point with band energies (12 atoms, 224 k-points, bands at 184 k-points): 15 s on 16 vCPUs (Intel Xeon).", "Together these used 56 vCPU-minutes."]}}